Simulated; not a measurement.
{"formula": "C17H12Cl2N2O2Pb", "space_group": "P-1", "property": "relaxed structure and formation energy", "method": {"name": "r²SCAN+rVV10", "program": "dft", "known_error": "On molecular and organic crystals with hydrogen in our tests, none with a Hubbard U, it put 14 formation energies 0.1 eV per atom below their measured enthalpies, and made volumes 5% too small, on average. Its competing phases and elements may have used any of our builds. Put on one zero, their energies agreed within 0.13 meV per atom in nine of ten, but about one magnetic run in fifty ended in another state."}, "notes": ["The values with spin–orbit coupling rest on a further run, with no atom moved. All the others leave it out.", "The hull is built from a list of measured and predicted phases of these elements, in the same method. Most of those were relaxed by a learned potential and then loosely by DFT, which in a few left the potential's cell as it was.", "Without spin–orbit coupling, which lowers free atoms of Tl, Pb, Bi and Po, the cohesive energy is too high.", "The formation energy leaves out zero-point energy, which matters with so much hydrogen.", "An organic compound can lie far above the hull and still keep, since its bonds change only over high barriers.", "The groups are judged by their atoms' distances, and leave out bonds to metals.", "A label such as N1 counts that element's sites, in the structure's order.", "The formation energy is relative to N₂ molecules, H₂ molecules, fcc Pb, graphite, O₂ molecules and Cl₂ molecules.", "Our list of phases has no other structure of this formula, so none was compared.", "The gap in r²SCAN+rVV10 is typically 20 to 30% too narrow, by our tests."], "structure": {"cell": {"a": 8.143, "b": 9.481, "c": 10.772, "alpha": 96.2, "beta": 90.82, "gamma": 93.34}, "sites": [["N", "2i", 0.0831, 0.2263, 0.3364], ["N", "2i", 0.2801, 0.1698, 0.5304], ["H", "2i", 0.0235, 0.63, 0.7643], ["H", "2i", 0.0605, 0.8701, 0.272], ["H", "2i", 0.1051, 0.0702, 0.9058], ["H", "2i", 0.1496, 0.8135, 0.9263], ["H", "2i", 0.1373, 0.4594, 0.0411], ["H", "2i", 0.1663, 0.8306, 0.4247], ["H", "2i", 0.2346, 0.6647, 0.1917], ["H", "2i", 0.259, 0.4285, 0.8305], ["H", "2i", 0.3441, 0.7874, 0.602], ["H", "2i", 0.4532, 0.8362, 0.1295], ["H", "2i", 0.4262, 0.2396, 0.684], ["H", "2i", 0.4764, 0.992, 0.7363], ["Pb", "2i", 0.2501, 0.4168, 0.4774], ["C", "2i", 0.0069, 0.7422, 0.7603], ["C", "2i", 0.0423, 0.9803, 0.2613], ["C", "2i", 0.0515, 0.9863, 0.8385], ["C", "2i", 0.0769, 0.8448, 0.8501], ["C", "2i", 0.1086, 0.0896, 0.3482], ["C", "2i", 0.2083, 0.0592, 0.4566], ["C", "2i", 0.2318, 0.5354, 1.015], ["C", "2i", 0.2274, 0.9199, 0.4817], ["C", "2i", 0.2862, 0.6506, 0.0993], ["C", "2i", 0.3004, 0.5172, 0.8977], ["C", "2i", 0.3246, 0.8948, 0.5824], ["C", "2i", 0.3722, 0.1454, 0.6287], ["C", "2i", 0.4085, 0.7462, 0.0653], ["C", "2i", 0.3989, 0.0093, 0.6574], ["C", "2i", 0.4233, 0.6124, 0.8604], ["C", "2i", 0.4766, 0.7273, 0.9475], ["C", "2i", 0.5127, 0.4158, 0.2697], ["O", "2i", 0.4344, 0.3155, 0.3157], ["O", "2i", 0.4573, 0.462, 0.6727], ["Cl", "2i", 0.0132, 0.6086, 0.3505], ["Cl", "2i", 0.3646, 0.1496, 0.0802]], "relaxed_in": "r²SCAN+rVV10", "before_relaxation": {"source": "a measured one from the Crystallography Open Database", "space_group": "P-1", "cell": {"a": 8.523, "b": 9.508, "c": 10.709, "alpha": 95.55, "beta": 91.46, "gamma": 92.36}, "sites": [["N", "2i", 0.0864, 0.2213, 0.3405], ["N", "2i", 0.2834, 0.1678, 0.5309], ["H", "2i", 0.0212, 0.6559, 0.7665], ["H", "2i", 0.0647, 0.8829, 0.2818], ["H", "2i", 0.0923, 0.0621, 0.8848], ["H", "2i", 0.1335, 0.8269, 0.9094], ["H", "2i", 0.1455, 0.4614, 0.007], ["H", "2i", 0.1859, 0.8424, 0.4445], ["H", "2i", 0.2157, 0.645, 0.1539], ["H", "2i", 0.2734, 0.4369, 0.8202], ["H", "2i", 0.3498, 0.807, 0.6126], ["H", "2i", 0.4165, 0.8041, 0.1188], ["H", "2i", 0.425, 0.2242, 0.6774], ["H", "2i", 0.4699, 0.9989, 0.7303], ["Pb", "2i", 0.2423, 0.4148, 0.4734], ["C", "2i", 0.0037, 0.7501, 0.7567], ["C", "2i", 0.0465, 0.9767, 0.2708], ["C", "2i", 0.0468, 0.9907, 0.8284], ["C", "2i", 0.0718, 0.8516, 0.8428], ["C", "2i", 0.1133, 0.0847, 0.3541], ["C", "2i", 0.2142, 0.0567, 0.4624], ["C", "2i", 0.2261, 0.5258, 0.9916], ["C", "2i", 0.2362, 0.919, 0.4921], ["C", "2i", 0.2685, 0.6347, 0.0788], ["C", "2i", 0.3033, 0.5113, 0.88], ["C", "2i", 0.3329, 0.8982, 0.5923], ["C", "2i", 0.3771, 0.1465, 0.6296], ["C", "2i", 0.3885, 0.7302, 0.058], ["C", "2i", 0.4041, 0.0117, 0.662], ["C", "2i", 0.4251, 0.6055, 0.8548], ["C", "2i", 0.4681, 0.7162, 0.9458], ["C", "2i", 0.4953, 0.4203, 0.2686], ["O", "2i", 0.3988, 0.327, 0.2976], ["O", "2i", 0.4707, 0.4702, 0.6616], ["Cl", "2i", 0.0215, 0.6071, 0.3558], ["Cl", "2i", 0.3821, 0.167, 0.066]]}}, "values": {"formation_energy_eV_per_atom": -0.18, "energy_above_hull_meV_per_atom": 235, "cohesive_energy_eV_per_atom": 5.18, "band_gap_eV": 2.66, "gap_is_direct": false, "least_direct_gap_eV": 2.7, "density_g_per_cm3": 2.23, "volume_Å3_per_atom": 11.46, "magnetic_order": "none", "formation_energy_with_spin_orbit_eV_per_atom": -0.171, "band_gap_with_spin_orbit_eV": 2.63, "least_direct_gap_with_spin_orbit_eV": 2.66, "covalent_groups_of_non_metals_per_formula_unit": {"C10H8N2": 1, "C7H4ClO2": 1}, "dimensions_of_bonding": 1, "is_polar": false, "nearest_neighbours_Å": {"H–C": 1.08, "C–O": 1.26, "N–C": 1.34, "C–C": 1.38, "C–Cl": 1.74, "H–Cl": 2.43, "Pb–O": 2.47}, "neighbours": {"N1 and N2": "2 C at 1.34 Å (119° apart) and 1 Pb at 2.49 to 2.55 Å", "H1, H2, H3, H4, H5, H6, H7, H8, H9, H10, H11 and H12": "1 C at 1.08 Å", "Pb": "2 O at 2.47 and 2.66 Å, 2 N at 2.49 and 2.55 Å and 2 Cl at 2.87 and 3.13 Å [1 more O at 3.13 Å]", "C1 and C12": "1 H at 1.08 Å, 1 N at 1.34 Å and 1 C at 1.39 Å (N–C–C 123°)", "C2, C3, C4, C7, C8, C9, C10, C11, C13 and C14": "1 H at 1.08 Å and 2 C at 1.38 to 1.40 Å (C–C–C 118 to 122°)", "C5 and C6": "1 N at 1.34 Å and 2 C at 1.39 to 1.48 Å", "C15": "3 C (2 at 1.40 and 1 at 1.50 Å)", "C16": "2 C at 1.39 and 1.40 Å (121° apart) and 1 Cl at 1.74 Å", "C17": "2 O at 1.26 Å (124° apart) and 1 C at 1.50 Å", "O1 and O2": "1 C at 1.26 Å and 1 Pb at 2.47 to 2.66 Å (C–O–Pb 109 to 122°)", "Cl1": "2 H at 2.43 and 2.46 Å (bonded to other atoms) and 2 Pb at 2.87 and 3.13 Å (Pb–Cl–Pb 96°)", "Cl2": "1 C at 1.74 Å"}, "shortest_distances_of_other_pairs_Å": {"Pb–C": 3.12}, "lowest_mixture_of_other_formulas": [{"formula": "C", "share_of_atoms": 0.434}, {"formula": "NH4Cl", "space_group": "P-43m", "share_of_atoms": 0.333, "formation_energy_eV_per_atom": -0.706, "structure_is_from": "the Materials Project"}, {"formula": "CH4", "space_group": "I-43m", "share_of_atoms": 0.121, "formation_energy_eV_per_atom": -0.258, "structure_is_from": "the Materials Project"}, {"formula": "Pb3(CO3)2(OH)2", "space_group": "C2", "share_of_atoms": 0.104, "formation_energy_eV_per_atom": -1.428, "structure_is_from": "our own calculations"}, {"formula": "Pb", "share_of_atoms": 0.007}], "energy_above_that_mixture_meV_per_atom": 235}, "measured": ["Measured at an unlisted temperature: a = 8.523 Å, b = 9.508 Å, c = 10.709 Å, α = 95.55°, β = 91.46° and γ = 92.36° (Zeitschrift für Kristallographie - New Crystal Structures 220, 73, 2005; COD 8101701). The relaxed volume is 4.3% smaller. In the measured cell, the relaxed fractional coordinates put the farthest atom 0.45 Å from its measured place. One C atom's nearest Cl in the measured crystal lies at 1.67 Å, and in the relaxed one those two lie 1.74 Å apart. Either the calculation or the measurement may be at fault, since published coordinates are often much less sure than the cell."], "notes_on_the_results": {"notes": ["DFT reaches this structure both by itself and after a learned potential has taken the relaxation's first steps. No distortion of lower symmetry was looked for, except any that an order of spins or orbitals brings, so the crystal may be unstable against one.", "Through its 2 N, 2 O and 2 Cl, Pb shares an edge with 1 Pb. That count leaves out C.", "The strongest bonds, judged by their lengths, form chains, and the shortest contact between those is H–H at 2.11 Å. Between atoms other than H it is C–O at 3.15 Å.", "No moments survive from a start with parallel spins.", "The band gap is indirect, from the zone-boundary point k = (0.5, 0, −0.5) to the zone-boundary point k = (0.5, 0, 0). At their nearest, the two edges' k-points lie 0.29 Å⁻¹ apart. The least direct gap lies at the zone-boundary point k = (0.5, 0, 0). Here k is in the reciprocal axes of the conventional cell."]}, "run_times": {"relaxation_and_ground_state": ["The learned potential PET-MAD, first guess at the structure, which DFT may not use (72 atoms): 61 s on 4 vCPUs (AMD EPYC).", "r²SCAN+rVV10 single point, 3 runs (72 atoms): from 8 s (8 k-points) to 19 s (12 k-points, spin-polarised) on 16 vCPUs (AMD EPYC), summing to 45 s.", "r²SCAN+rVV10 relaxation, 3 runs (72 atoms): from 25 s (48 k-points, 2 steps) to 71 s (12 k-points, 16 steps) on 16 vCPUs (AMD EPYC), summing to 2.4 min.", "r²SCAN+rVV10 single point with band energies, 2 runs (72 atoms, 12 k-points): 23 s (bands at 45 k-points) and 46 s (bands at 83 k-points) on 16 vCPUs (AMD EPYC).", "r²SCAN+rVV10+SOC single point with band energies (72 atoms, 8 k-points, bands at 13 k-points): 34 s on 16 vCPUs (AMD EPYC).", "Together these used 81 vCPU-minutes."]}}